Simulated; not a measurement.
{"formula": "Ca3Rh6Si5", "space_group": "Pmmn", "property": "electric field gradients and quadrupole couplings", "method": {"name": "r²SCAN", "program": "dft", "known_error": "In our tests on 74 crystals, 83 quadrupole couplings of various elements lay typically 10% from the measured ones, and within 25% four times in five, though small ones can be far off."}, "notes": ["The gradients are for atoms at rest. Vzz is the tensor's principal value of largest size. A coupling is the size of eQVzz/h, for the isotope's tabulated quadrupole moment Q (Stone, IAEA, INDC(NDS)-0833, 2021). A site's number counts its element's sites in the structure's order."], "caution": "Some of these results are doubtful; see the notes after them.", "structure": {"origin_choice": 2, "cell": {"a": 3.925, "b": 12.513, "c": 9.726}, "sites": [["Ca", "2a", 0.25, 0.25, 0.2408], ["Ca", "4e", 0.25, 0.5994, 0.2493], ["Rh", "2b", 0.25, 0.75, 0.0093], ["Rh", "2b", 0.25, 0.75, 0.5303], ["Rh", "4e", 0.25, 0.0805, 0.4881], ["Rh", "4e", 0.25, 0.5506, 0.9], ["Si", "2a", 0.25, 0.25, 0.5913], ["Si", "4e", 0.25, 0.1242, 0.9924], ["Si", "4e", 0.25, 0.5731, 0.6496]], "relaxed_in": "r²SCAN", "starting_structure": "a calculated one from the Alexandria database"}, "values": {"sites": {"Ca1": {"Vzz_1e21_V_per_m2": -2.67, "asymmetry": 0.11, "Vzz_axis": "along c", "isotope": "43Ca", "quadrupole_coupling_size_MHz": 2.64, "highest_NQR_line_MHz": 0.565}, "Ca2": {"Vzz_1e21_V_per_m2": -1.49, "asymmetry": 0.53, "Vzz_axis": "at 32° to its shortest bond (to Rh)", "isotope": "43Ca", "quadrupole_coupling_size_MHz": 1.47, "highest_NQR_line_MHz": 0.306}, "Rh1": {"Vzz_1e21_V_per_m2": -13.7, "asymmetry": 0.1}, "Rh2": {"Vzz_1e21_V_per_m2": 5.43, "asymmetry": 0.39}, "Rh3": {"Vzz_1e21_V_per_m2": 6.12, "asymmetry": 0.38}, "Rh4": {"Vzz_1e21_V_per_m2": -6.59, "asymmetry": 0.9}, "Si1": {"Vzz_1e21_V_per_m2": 0.69, "asymmetry": 0.1}, "Si2": {"Vzz_1e21_V_per_m2": 3.53, "asymmetry": 0.15}, "Si3": {"Vzz_1e21_V_per_m2": -1.95, "asymmetry": 0.5}}}, "ground_state": {"method": "r²SCAN", "program": "dft", "energy_above_hull_meV_per_atom": 69, "magnetic_order": "none"}, "notes_on_the_results": {"notes": ["At Rh1, Rh2, Rh3, Rh4, Si1, Si2 and Si3, a coarser mesh of k-points may change the gradient by up to a quarter, or by 0.04 × 10²¹ V/m² where it is small.", "Where the asymmetry is near 1, Vzz's sign and axis say little."]}, "run_times": {"this_property": ["r²SCAN single point with electric field gradients, 2 runs (28 atoms): 26 s (126 k-points) and 47 s (216 k-points) on 16 vCPUs (Intel Xeon)."]}}